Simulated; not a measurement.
{"formula": "C15H14O7", "space_group": "P2_1", "property": "band gap", "method": {"name": "HSE06, without phonons or spin–orbit coupling, but for the values that name the coupling", "program": "dft", "known_error": "In our tests on crystals of molecules or rare-gas atoms, HSE06's gap was 2 to 4.6 eV narrower than our G₀W₀'s and 3.8 narrower than one measured band gap, though 0.3 above one edge of absorption."}, "notes": ["HSE06's band edges were sought on its k-mesh, at points where the ground state's bands lie at or near their edges, and where its own levels pointed to a narrower gap. So a place that symmetry doesn't fix is usually taken from those bands, and is only rough.", "Coordinates of k are in the reciprocal axes of the conventional cell."], "values": {"band_gap_eV": 4.44, "gap_type": "direct", "valence_top_at": "near k = (0.5, 0.33, 0)", "conduction_bottom_at": "near k = (0.5, 0.33, 0)", "least_direct_gap_eV": 4.44, "band_gap_with_spin_orbit_eV": 4.44}, "structure": {"cell": {"a": 9.043, "b": 6.422, "c": 11.394, "beta": 95.44}, "sites": [["C", "2a", 0.0008, -0.019, 0.0992], ["C", "2a", 0.0488, 0.2996, 0.5383], ["C", "2a", 0.0744, 0.3047, 0.1819], ["C", "2a", 0.1675, 0.7255, 0.3707], ["C", "2a", 0.2048, 0.4383, 0.2098], ["C", "2a", 0.2393, 0.5974, 0.2857], ["C", "2a", 0.3033, 0.1637, 0.7822], ["C", "2a", 0.3423, 0.9777, 0.7121], ["C", "2a", 0.3504, 0.9068, 0.9191], ["C", "2a", 0.3581, 0.4275, 0.1678], ["C", "2a", 0.3788, 0.8067, 0.8047], ["C", "2a", 0.3988, 0.607, 0.2603], ["C", "2a", 0.4583, 0.246, 0.2121], ["C", "2a", 0.4642, 0.27, 0.347], ["C", "2a", 0.4868, 0, 0.6503], ["H", "2a", -0.0222, 0.314, 0.4561], ["H", "2a", 0.0436, 0.4259, 0.8209], ["H", "2a", 0.0759, 0.4532, 0.5746], ["H", "2a", 0.0546, 0.8559, 0.0553], ["H", "2a", 0.0901, 0.5487, 0.9585], ["H", "2a", 0.1497, 0.2144, 0.5251], ["H", "2a", 0.2487, 0.94, 0.6482], ["H", "2a", 0.3079, 0.6699, 0.7928], ["H", "2a", 0.3578, 0.2415, 0.3817], ["H", "2a", 0.3627, 0.4663, 0.075], ["H", "2a", 0.4249, 0.0955, 0.1746], ["H", "2a", 0.4353, 0.7563, 0.228], ["H", "2a", 0.4521, 0.6692, 0.6071], ["H", "2a", 0.4702, 0.0741, 0.5643], ["O", "2a", 0.0243, 0.6804, 0.3769], ["O", "2a", 0.0518, 0.8403, 0.796], ["O", "2a", 0.1157, 0.1327, 0.1272], ["O", "2a", 0.2351, 0.86, 0.4289], ["O", "2a", 0.2737, 0.3374, 0.7494], ["O", "2a", 0.3099, 0.1146, 0.9006], ["O", "2a", 0.3573, 0.835, 0.0163]], "relaxed_in": "r²SCAN+rVV10", "starting_structure": "a measured one from the Crystallography Open Database"}, "ground_state": {"method": "r²SCAN+rVV10", "program": "dft", "energy_above_hull_meV_per_atom": 265, "band_gap_eV": 3.36, "magnetic_order": "none"}, "notes_on_the_results": {"notes": ["The conduction bands are as low at a point near k = (0.39, 0.43, 0.28), to within 0.01 eV.", "Spin–orbit coupling doesn't change the gap in r²SCAN on this structure, and so is taken not to change HSE06's.", "The remaining notes are on the crystal's structure and ground state.", "Its volume ends 5% smaller than in the measured structure from which it began. The calculation leaves out thermal and zero-point expansion."]}, "run_times": {"this_property": ["HSE06 single point with band energies (72 atoms, 12 k-points, bands at 8 k-points): 47 s on 32 vCPUs (Intel Xeon).", "r²SCAN single point, 2 runs (72 atoms): 8 s (18 k-points) and 20 s (60 k-points) on 16 vCPUs (AMD EPYC).", "r²SCAN single point with band energies, 3 runs (72 atoms, 18 k-points): from 27 s (bands at 39 k-points) to 34 s (bands at 67 k-points) on 16 vCPUs (AMD EPYC), summing to 90 s.", "r²SCAN+SOC single point with band energies (72 atoms, 18 k-points, with a search for the band edges over many further k-points): 2.5 min on 16 vCPUs (AMD EPYC).", "Together these used 96 vCPU-minutes.", "Of these, the runs added for a study of the band edges with spin–orbit coupling (methods run: r²SCAN, r²SCAN+SOC) used 71 vCPU-minutes.", "A calculation may also rest on runs that weren't added for it."]}}